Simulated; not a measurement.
{"formula": "Ag4P2S7", "space_group": "C2/c", "property": "dielectric response", "method": {"name": "r²SCAN perturbation theory, at 0 K", "program": "dft"}, "notes": ["The indices and the reflectance, at normal incidence, hold well below the gap and above the vibrations, and the polarisability is by Clausius and Mossotti's relation. A single permittivity is a mean over directions, and the single index and the reflectance follow from the mean electronic permittivity. The principal indices are listed lowest first, and the birefringence is their spread.", "Tensors have x along a and y in the plane of a and b, and a Born tensor is that of the atom at its site's listed position, with a row for each direction of the field. An element's sites are numbered in the structure's order.", "The listed frequencies are harmonic, at Γ and transverse, with each degenerate set given once. Stability away from Γ wasn't calculated.", "The remaining notes are on the crystal's structure and ground state.", "r²SCAN puts Cu's and Ag's filled d levels too high, so such a compound's gap is typically 0.6 to 1.1 eV too narrow, and can close."], "caution": "Some of these results are doubtful; see the notes after them.", "structure": {"cell": {"a": 10.881, "b": 6.547, "c": 16.333, "beta": 106.73}, "sites": [["Ag", "8f", 0.0394, 0.2153, 0.0538], ["Ag", "8f", 0.2421, 0.2084, 0.662], ["P", "8f", 0.1088, 0.1779, 0.8567], ["S", "4e", 0, -0.0024, 0.25], ["S", "8f", 0.0047, 0.3654, 0.5993], ["S", "8f", 0.1731, 0.064, 0.4359], ["S", "8f", 0.2439, 0.1786, 0.1766]], "relaxed_in": "r²SCAN", "starting_structure": "a measured one from the Crystallography Open Database"}, "values": {"static_permittivity": 9.81, "electronic_permittivity": 6.17, "ionic_permittivity": 3.64, "refractive_index": 2.48, "principal_refractive_indices": [2.441, 2.449, 2.562], "birefringence": 0.121, "reflectance_below_the_gap": 0.182, "electronic_polarisability_Å3_per_formula_unit": 42.1, "static_permittivity_tensor": [[10.3, 0, -1.6], [0, 9.15, 0], [-1.6, 0, 10.0]], "electronic_permittivity_tensor": [[6.4, 0, -0.26], [0, 5.96, 0], [-0.26, 0, 6.17]], "born_charges_e": [{"site": "Ag1", "mean": 1.12, "tensor": [[1.14, 0.06, 0], [-0.01, 0.98, 0.09], [-0.22, -0.07, 1.25]]}, {"site": "Ag2", "mean": 1.06, "tensor": [[1.16, -0.17, -0.23], [0.03, 1.01, -0.05], [-0.02, 0.04, 1.0]]}, {"site": "P", "mean": 2.91, "tensor": [[3.54, 0.06, -0.72], [-0.01, 2.82, -0.7], [-0.58, 0.62, 2.38]]}, {"site": "S1", "mean": -1.29, "tensor": [[-1.21, 0, -0.19], [0, -1.27, 0], [-0.13, 0, -1.39]]}, {"site": "S2", "mean": -1.51, "tensor": [[-2.0, -0.61, 0.51], [-0.66, -1.21, 0.22], [0.69, 0.53, -1.34]]}, {"site": "S3", "mean": -1.52, "tensor": [[-1.18, -0.11, 0.06], [-0.1, -1.79, -0.65], [0, -0.47, -1.58]]}, {"site": "S4", "mean": -1.42, "tensor": [[-2.06, -0.65, 0.47], [-0.57, -1.18, 0.14], [0.2, 0.01, -1.02]]}], "infrared_active_frequencies_cm-1": [25, 31, 38, 47, 48, 52, 56, 62, 73, 107, 111, 114, 121, 133, 157, 164, 181, 181, 187, 195, 207, 238, 240, 251, 260, 280, 285, 288, 382, 397, 433, 497, 526, 536, 561, 571], "permittivity_that_each_adds": [0.42, 0.06, 0.16, 0.1, 0.37, 0.19, 0.01, 0.17, 0.01, 0.67, 0.27, 0.1, 0.09, 0.04, 0.01, 0.01, 0.0, 0.01, 0.04, 0.0, 0.0, 0.01, 0.04, 0.01, 0.08, 0.0, 0.08, 0.0, 0.0, 0.01, 0.15, 0.01, 0.22, 0.06, 0.1, 0.12], "other_optical_frequencies_cm-1": [24, 27, 34, 38, 41, 43, 50, 50, 53, 59, 64, 67, 114, 122, 123, 126, 139, 154, 162, 175, 177, 190, 196, 205, 238, 245, 249, 266, 279, 289, 295, 384, 400, 444, 497, 534, 535, 558, 566], "highest_polar_longitudinal_frequency_cm-1": 591}, "ground_state": {"method": "r²SCAN", "program": "dft", "energy_above_hull_meV_per_atom": 0, "magnetic_order": "none"}, "notes_on_the_results": {"notes": ["The k-mesh may be coarse for the vibrations. It wasn't refined further, since a small error in their forces would change the static permittivity by under 4%.", "Of the 3.64 that the ions add to the mean permittivity, 0.67 comes from the vibration at 107 cm⁻¹ (kinetic energy 50% S, 38% Ag and 12% P), 0.42 from that at 25 cm⁻¹ (86% Ag and 13% S) and 0.37 from that at 48 cm⁻¹ (82% Ag and 15% S). The polar vibrations' mean frequency, weighted by what each adds and taken over inverse squares, is 53 cm⁻¹.", "The lowest optical vibration's kinetic energy is 72% Ag and 22% S, and the highest one's 65% P and 34% S.", "The structure's symmetry forbids piezoelectricity."], "on_the_method": {"known_error": "In our tests against measurements, in r²SCAN, electronic permittivities over 5, in transition metals' compounds, were typically 16% too high (12 crystals), and static ones under 20 in those compounds were 13% off (10, mostly measured at room temperature)."}}, "run_times": {"this_property": ["r²SCAN DFPT Γ-point phonons, permittivity and Born charges with their ground state (26 atoms, 32 k-points, further k-points of its own for the field's response): 2.5 min on 16 vCPUs (AMD EPYC)."]}}